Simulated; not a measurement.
{"property": "binding energies and charge levels of a defect pair", "host": "silicon", "formula": "Si", "space_group": "Fd-3m", "defect": "S on a site of Si next to an interstitial N", "symbol": "S_Si–N_i", "method": "The defects' values and the gaps are calculated by DFT, and not measured. The main ones are the hybrid HSE06's, with r²SCAN's beside them where those were obtained. The program is the DFT code, a plane-wave PAW code, at 420 eV, with one mean-value k-point in each supercell. In every functional the cell is held at r²SCAN's lattice, and the host's sites and the distances between them are r²SCAN's. At each charge r²SCAN relaxed many starts in the small cell (sites, bonds made or broken, spins and random moves), and the best of those in the main cell. HSE06 then relaxed the best few at the charges that might be stable, with further starts where a carrier might settle on one atom. In the main cell the lowest states' energies add r²SCAN's change from that k-point to a 2×2×2 mesh. Charged cells have Kumagai and Oba's correction (Phys. Rev. B 89, 195205), by our own code, with the static permittivity. Band edges are the perfect crystal's in the same functional, a hybrid's from a coarse mesh plus r²SCAN's change to a fine one, and they aren't shifted to the measured gap. As a check of the size, r²SCAN's lowest structures were relaxed again in the large cell. There is no spin–orbit coupling, dispersion term or vibrational energy. Each run's spin is collinear and fixed. Open shells with no net spin were tried only on dangling bonds in a covalent crystal, or where some moments had turned over by themselves. Holes on separate anions were mostly tried only with parallel spins, so their net spin is undecided.", "known_error": "Against 60 measured levels of pairs, most of them in Si and none a deep one in an oxide, this method's HSE06 missed by 0.09 eV on average and by at most 0.42, so close levels or spins may be in the wrong order, and 14 of the 60 came out metastable or at or beyond a band's edge. Against 18 measured binding energies HSE06 missed by 0.21 eV on average and by at most 0.74, nearly always binding too strongly. Other functionals' values weren't checked against measurements. Levels in wide-gap oxides and nitrides are probably less sure, since they move with the share of exact exchange. The large cell moved about 95% of r²SCAN's levels and bindings by 0.09 eV or less, though it tends to move a layered host's further. Searching 61 defects again, with three times the random moves, found a lower state in HSE06 for 5 of them, by 0.2 to 0.5 eV, and at 7 of 183 stable charges.", "definitions": "The two parts are nearest neighbours of their kinds of site, and an interstitial lies beside its partner or on an atom beside it. A binding energy is the separate parts' energy less the pair's, so it's positive where they attract. At a fixed charge the parts share it in the cheapest way that their counted states allow, which may leave a hole (h⁺) or an electron (e⁻) to the crystal. At a given Fermi level each has its own stable charge, and electrons come and go at that level. A neutral defect is the lowest of its neutral state and its charged ones with their carriers given to the crystal, at the band's edge or self-trapped. Each charge has the lowest sites, shape and spin that were found for it, so a level may join states on unlike sites. Levels are thermodynamic. Stable charges, structures and unlabelled values are HSE06's. A level at or just beyond an edge is of a localised state, and may lie inside the real gap, above all where HSE06's is too narrow. Another functional's values are for the same charges, from its own valence band, and may lie outside its own gap. They're left out where no such state was obtained in it, or its lowest isn't counted. A state isn't counted if a carrier has over 30% of its weight spread on the far half of the atoms, so shallow, hydrogen-like levels are missing, and such a donor or acceptor shows as charged across the gap. Nor is one in which the host breaks down at an extreme charge, by joining its anions with more holes than the parts bring or by further atoms leaving their sites, though most that have a milder charge's shape do count, as do most pairs with v_O at +2. Such states weren't searched in full. A state's energy is its cell's less the perfect cell's, with its electrons exchanged at the valence band's top and no reservoir for its atoms. Its nearest atoms are in Å from its middle. An atom's moment is the spin in its share of the cell, which can be a neighbour's dangling bond's. A small v is a vacancy.", "notes_with_values_in_HSE06_unless_they_name_another_method": [], "band_gap_eV": {"HSE06": 1.14, "r2SCAN": 0.77}, "binding_energies": {"at_fixed_charge": [{"reaction": "S_Si(+1) + N_i(0) → S_Si–N_i(+1)", "binding_eV": {"HSE06": 1.86, "r2SCAN": 1.69, "r2SCAN_in_the_large_cell": 1.66}}, {"reaction": "S_Si(+1) + N_i(-1) → S_Si–N_i(0)", "binding_eV": {"HSE06": 1.62, "r2SCAN": 1.52, "r2SCAN_in_the_large_cell": 1.52}}], "by_fermi_level_in_HSE06": [{"fermi_level": "the valence band's top", "reaction": "S_Si(+2) + N_i(+1) + 2 e⁻ → S_Si–N_i(+1)", "binding_eV": {"HSE06": 0.82}}, {"fermi_level": "mid-gap", "reaction": "S_Si(+1) + N_i(0) → S_Si–N_i(+1)", "binding_eV": {"HSE06": 1.86}}, {"fermi_level": "the conduction band's bottom", "reaction": "S_Si(0) + N_i(-1) → S_Si–N_i(0) + e⁻", "binding_eV": {"HSE06": 1.39}}], "between_neutral_defects_in_HSE06": {"binding_eV": {"HSE06": 1.67}, "with_their_carriers_in_the_crystal": []}}, "stable_charges_in_HSE06": [1, 0], "charge_transition_levels": [{"transition": "(+1/0)", "above_valence_band_eV": {"HSE06": 1.1, "r2SCAN": 0.75, "r2SCAN_in_the_large_cell": 0.71}, "below_conduction_band_in_HSE06_eV": 0.05}], "levels_at_or_just_beyond_an_edge_in_HSE06": [{"transition": "(0/-1)", "above_valence_band_eV": {"HSE06": 1.18}, "below_conduction_band_in_HSE06_eV": -0.04}], "parts_alone": {"S_Si": {"stable_charges_in_HSE06": [2, 1, 0], "charge_transition_levels": [{"transition": "(+2/+1)", "above_valence_band_eV": {"HSE06": 0.54, "r2SCAN": 0.22, "r2SCAN_in_the_large_cell": 0.22}, "below_conduction_band_in_HSE06_eV": 0.61}, {"transition": "(+1/0)", "above_valence_band_eV": {"HSE06": 0.91, "r2SCAN": 0.58, "r2SCAN_in_the_large_cell": 0.57}, "below_conduction_band_in_HSE06_eV": 0.24}]}, "N_i": {"stable_charges_in_HSE06": [1, 0, -1], "charge_transition_levels": [{"transition": "(+1/0)", "above_valence_band_eV": {"HSE06": 0.5, "r2SCAN": 0.23, "r2SCAN_in_the_large_cell": 0.24}, "below_conduction_band_in_HSE06_eV": 0.65}, {"transition": "(0/-1)", "above_valence_band_eV": {"HSE06": 0.86, "r2SCAN": 0.58, "r2SCAN_in_the_large_cell": 0.57}, "below_conduction_band_in_HSE06_eV": 0.28}]}}, "states": [{"method": "HSE06, with r²SCAN's change to the finer mesh in its energy", "charge": 3, "stable_for_fermi_levels_eV": null, "net_spin_μB": 0, "structure": "One N lies between the sites, with 3 Si at 1.72 to 1.81 Å. One S lies on a 4-fold site of Si, with 4 Si at 2.37 to 2.45 Å. Those two atoms are 3.17 Å apart.", "energy_eV": {"HSE06": -648.559}, "of_which_Kumagai_Oba_correction_eV": 0.967}, {"method": "HSE06, with r²SCAN's change to the finer mesh in its energy", "charge": 2, "stable_for_fermi_levels_eV": null, "net_spin_μB": 1, "structure": "One S lies on a 4-fold site of Si, with 4 Si at 2.33 to 2.47 Å. One N lies 0.94 Å from a 4-fold site of Si, with 3 Si at 1.70 to 1.80 Å. Those two atoms are 3.20 Å apart. Of the host's other atoms, these have drawn apart: Si–Si from 2.36 to 3.11 Å. Its largest moments, in μB, are 0.38 on Si.", "energy_eV": {"HSE06": -648.775}, "of_which_Kumagai_Oba_correction_eV": 0.453}, {"method": "HSE06, with r²SCAN's change to the finer mesh in its energy", "charge": 1, "stable_for_fermi_levels_eV": [0.0, 1.1], "net_spin_μB": 0, "structure": "One S lies on a 4-fold site of Si, with 3 Si at 2.29 to 2.32 Å. One N lies between the sites, with 3 Si at 1.71 to 1.76 Å. Those two atoms are 4.60 Å apart. Of the host's other atoms, these have drawn apart: Si–Si from 2.36 to 3.14 Å.", "energy_eV": {"HSE06": -649.641}, "of_which_Kumagai_Oba_correction_eV": 0.118, "nearest_atoms": ["S 1.57 1.57 -0.62", "N -1.57 -1.57 0.62", "Si -2.72 -2.72 1.14", "Si -1.07 -1.07 -0.96", "Si -0.36 -0.36 1.05", "Si 2.85 2.85 0.78", "Si 2.83 0.11 -1.92", "Si 0.11 2.83 -1.92", "Si -1.33 -4.14 2.33", "Si -4.14 -1.33 2.33"], "next_state_found": {"method": "HSE06", "higher_by_eV": {"HSE06": 0.41}, "net_spin_μB": 0, "structure": "One N lies 0.90 Å from a 4-fold site of Si, with 1 S at 1.66 Å and 2 Si at 1.82 to 1.83 Å. One S lies 0.81 Å from a 4-fold site of Si, with 1 N at 1.66 Å and 3 Si at 2.26 to 2.74 Å. Those two atoms are 1.66 Å apart."}}, {"method": "HSE06, with r²SCAN's change to the finer mesh in its energy", "charge": 0, "stable_for_fermi_levels_eV": [1.1, 1.14], "net_spin_μB": 1, "structure": "One S lies on a 4-fold site of Si, with 3 Si at 2.30 to 2.34 Å. One N lies between the sites, with 3 Si at 1.71 to 1.77 Å. Those two atoms are 4.64 Å apart. Of the host's other atoms, these have drawn apart: Si–Si from 2.36 to 3.14 Å. No atom near it has a moment of 0.1 μB.", "energy_eV": {"HSE06": -648.544}, "of_which_Kumagai_Oba_correction_eV": 0, "nearest_atoms": ["S 1.58 1.58 -0.64", "N -1.58 -1.58 0.64", "Si -2.73 -2.73 1.15", "Si -1.08 -1.07 -0.94", "Si -0.37 -0.37 1.06", "Si 2.83 2.83 0.83", "Si 2.81 0.07 -1.92", "Si 0.06 2.81 -1.92", "Si -1.34 -4.16 2.34", "Si -4.16 -1.34 2.34"], "next_state_found": {"method": "HSE06", "higher_by_eV": {"HSE06": 0.45}, "net_spin_μB": 1, "structure": "One N lies between the sites, with 2 Si at 1.62 to 1.65 Å. One S lies 0.41 Å from a 4-fold site of Si, with 3 Si at 2.22 to 2.33 Å and 1 N at 2.76 Å. Those two atoms are 2.76 Å apart. Its largest moments, in μB, are 0.47 on Si."}}, {"method": "HSE06, with r²SCAN's change to the finer mesh in its energy", "charge": -1, "stable_for_fermi_levels_eV": null, "net_spin_μB": 0, "structure": "One S lies between the sites, with 2 Si at 2.12 to 2.13 Å and 1 N at 2.72 Å. One N lies 0.87 Å from a 4-fold site of Si, with 3 Si at 1.81 to 1.88 Å. Those two atoms are 2.72 Å apart. Of the host's other atoms, these have drawn together: Si–Si from 3.85 to 2.59 Å. Of the host's other atoms, these have drawn apart: Si–Si from 2.36 to 3.71 Å.", "energy_eV": {"HSE06": -647.361}, "of_which_Kumagai_Oba_correction_eV": 0.079}], "search": {"charges_tried": [-3, -2, -1, 0, 1, 2, 3], "r2SCAN_relaxations_in_the_small_cell": 483, "r2SCAN_relaxations_in_the_main_cell": 46, "HSE06_relaxations": 15}, "host_crystal": {"lattice": "relaxed in r²SCAN", "primitive_cell_Å": ["0.0000 2.7221 -2.7221", "-2.7221 -2.7221 0.0000", "0.0000 2.7221 2.7221"], "atoms_Å": ["Si -2.0415 0.6805 -2.0416", "Si -0.6805 2.0416 2.0416"], "static_permittivity_in_r2SCAN_xx_yy_zz": [11.7, 11.7, 11.7], "supercells": {"small": {"atoms": 64, "nearest_image_Å": 10.9}, "main": {"atoms": 216, "nearest_image_Å": 16.3, "matrix": [[-3, -6, -3], [-3, 0, 3], [-3, 0, -3]], "k_point": [0.23, -0.23, -0.25]}, "large": {"atoms": 512, "nearest_image_Å": 21.8}}}, "run_times": ["search of many r²SCAN relaxations, four at a time, in the small cell, 11 runs (64 to 65 atoms): 615 to 1,171 s each on 16 vCPUs (AMD EPYC, Intel Xeon).", "r²SCAN relaxation, in the main cell, 47 runs: 70 to 694 s each on 8 vCPUs (AMD EPYC).", "HSE06 band edges, in the primitive cell (2 atoms): 7 s on 32 vCPUs (AMD EPYC).", "r²SCAN band edges, in the primitive cell, 2 runs (2 atoms): 6 to 14 s each on 32 vCPUs (AMD EPYC).", "HSE06 relaxation, in the main cell, 16 runs: 7 to 18 s each on one H100.", "r²SCAN single point, in the main cell on 2×2×2 k-points, 20 runs: 87 to 393 s each on 16 vCPUs (AMD EPYC, Intel Xeon).", "r²SCAN single point, in the main cell, 7 runs: 55 to 130 s each on 8 vCPUs (AMD EPYC).", "r²SCAN relaxation, in the large cell: 113 s on 32 vCPUs (AMD EPYC).", "r²SCAN relaxation, in the large cell, 3 runs: 9 to 15 s each on one H100."]}